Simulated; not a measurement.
{"film": "amorphous In–Ga–Zn oxide (In:Ga:Zn = 2:1:1)", "defect": "one added F", "method": "Plane-wave PAW DFT in our DFT code, at the one k-point (¼, ¼, ¼) and at the film's own fixed lattice. r²SCAN found the structures, with the middle of a smooth cutoff at 330 eV in the searches and then at 540 eV. HSE06, DD-PBE0 and HISS are single points at those structures, at 510 eV. DD-PBE0 has 1/ε∞ = 0.267 of exact exchange, by the film's calculated ε∞, and HISS is a double range-separated hybrid. An even number of electrons was relaxed without spin, and then tested for a lower magnetic state in r²SCAN, but not in the hybrids. \"HSE06, relaxed\" is no single point, but has each structure converged again in HSE06. At each charge DFT relaxed starting structures about the site. Where a first round of those gave a form of the wanted sort, with an even number of electrons, a learned potential proposed more. The lowest form of that sort was taken, which needn't be the lowest in the cell. Where hops were searched, it then settled, step by step, into any lower minimum that it reaches with its charge kept, either over less than 0.2 eV or, if that minimum is no hop away, by a way no higher than its lowest hop. The film wasn't annealed about it. Only the ion F⁻ was searched, between the film's atoms or in the place of an O that it pushes out. The first starts lay within about 3.5 Å of the chosen O, and were followed wherever they relaxed to. A formation energy has the Fermi level at the same method's conduction edge, counts F from ½F₂ at rest, and has Kumagai and Oba's correction for a charge's images. A site that has no such form, as one that traps nothing, has no value. Two sites that lead to one form count once. Each quantity is over the sites that have it in all the methods shown, if there are at least four, and a method that lacks over a fifth of its sites isn't shown. Any groups are by the metals about the defect's anion, or for a level or a filling about the O that was taken out.", "film's_making": "The film is modelled by 8 cubic, periodic and stoichiometric cells of 171 atoms, with no surface and no hydrogen of their own. A learned potential cooled each from a melt, at 10 K/ps from 1,900 to 700 K, at no pressure. r²SCAN relaxed the cells to zero pressure, though a cube keeps a shear stress of about 1 GPa, and aged them: it put a vacancy (neutral, and +2) or a proton at each O, or a hydride beside each metal atom, relaxed, undid that and relaxed again, and kept any form that was over 0.04 eV lower with no O–O or metal–metal bond. A wider search can still find lower ones. A sputtered or ALD film isn't made so, and its structure may differ.", "known_errors": {"levels": "At 30 sites of ten such defects in three compositions, r²SCAN's search was repeated with up to twice the starts and other random shakes. Of their 55 forms, 51 kept their energy within 0.05 eV. The other four differed by 0.3 to 0.5 eV (20 to 35% of r²SCAN's mean gap), two each way, so a search can miss a lower form. In cells four times as large, relaxed again in r²SCAN at the lower cutoff and with no new search, 55 formation energies moved by 0.13 eV, and 39 levels by 0.12 (root mean squares; both about 9% of that gap). Those of charged added O, of two holes and of two trapped electrons moved by up to 0.5. At the same structures, 16 r²SCAN levels differed in VASP by 0.04 eV, and 47 formation energies by 0.08 (root mean squares; 3 and 6% of that gap)."}, "lab_check": {"levels": "No energy or level of this defect in an amorphous film was compared with a measurement, so those and their trends with composition are unchecked. In crystals, the enthalpies of making ZnF₂ and GaF₃ from their metals' oxides and F₂, with O₂ given off, were compared with measured ones, at 298 K and with r²SCAN's harmonic modes. HSE06's were 2.5% off (0.05 eV for each F; a root mean square), within our bar of 0.2 eV, r²SCAN's and DD-PBE0's 3%, and HISS's 6%. HSE06's gap of amorphous InGaZnO₄ is 21% under measured ones, and DD-PBE0's and HISS's are 8 to 9% over."}, "density_g/cm³": 6.1, "sites": "16 in 8 cells, each an O that was chosen at random, apart from its cell's others", "of_which_had_their_hops_searched,_and_so_could_settle_lower": 14, "mean_gap_eV": {"r²SCAN": 1.25, "HSE06": 2.33, "DD-PBE0": 3.19, "HISS": 3.26, "HSE06, relaxed": 2.4}, "the formation energy at charge −1, in eV": {"sites": 14, "mean": {"r²SCAN": -3.03, "HSE06": -2.94, "DD-PBE0": -3.34, "HISS": -3.56, "HSE06, relaxed": -2.98}, "standard_deviation": {"r²SCAN": 0.18, "HSE06": 0.19, "DD-PBE0": 0.2, "HISS": 0.25, "HSE06, relaxed": 0.19}, "least": {"r²SCAN": -3.33, "HSE06": -3.23, "DD-PBE0": -3.61, "HISS": -3.9, "HSE06, relaxed": -3.26}, "most": {"r²SCAN": -2.72, "HSE06": -2.51, "DD-PBE0": -2.88, "HISS": -2.87, "HSE06, relaxed": -2.57}, "HSE06's_mean_by_the_metals": {"In2": "-3.12 at 3 sites", "InGaZn": "-2.97 at 3 sites"}}}